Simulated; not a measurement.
{"formula": "ZrRuIr2", "space_group": "P4/mmm", "property": "orbital make-up of the electronic states", "method": {"name": "r²SCAN, with Löwdin's projections of the states", "program": "our DFT code", "known_error": "In our tests on 61 crystals, our DFT code and VASP agreed within 0.05 eV on a centre and 1 point on a share nine times in ten, but another choice of orbitals often changes a share by 10 to 60% of itself, and typically moves a centre by 0.1 eV, or by 0.3 for an early metal's d and 0.7 for a metal's p."}, "notes": ["Our DFT code projects the states on free atoms' orbitals, made orthogonal by Löwdin's method, and our own script averages over energy, so counts and shares are approximate.", "A shell's centre is the mean energy of the middle 80% of its filled states, over all its element's atoms, and its marks are the means around their 10% and 90% points. Its count includes its share of the bonds, so a formally empty shell has one too.", "Energies are from the Fermi level, and states are counted down to −12 eV, or −17 for Zr 4d. A shell may have gaps between its marks, so its centre is a mean and needn't be a level. Weight in a distant band can pull a mark far out, and the centre too.", "Densities of states are of both spins, and are converged to about 5%, except beside narrow peaks and in dips. Those at the Fermi level are averaged over about 0.1 eV, so beside a steep edge they take in its tail.", "The rest of the states lies in shells that aren't named, such as most elements' outer s, or in no orbital, as between the atoms. Most metals' empty p shells aren't projected on, so their neighbours' counts and shares take in part of that weight.", "These states are calculated without spin–orbit coupling, which would split Ir 5d."], "values": {"filled_shells": {"Zr 4d": {"electrons_per_atom": 3.0, "centre_eV": -3.01, "lower_mark_eV": -5.5, "upper_mark_eV": -0.6}, "Ru 4d": {"electrons_per_atom": 7.3, "centre_eV": -2.36, "lower_mark_eV": -5.0, "upper_mark_eV": -0.5}, "Ir 5d": {"electrons_per_atom": 7.9, "centre_eV": -3.0, "lower_mark_eV": -5.1, "upper_mark_eV": -0.8}}, "states_at_the_fermi_level_per_eV_per_atom": 1.02, "mean_states_per_eV_per_atom_in_ranges_from_the_fermi_level": {"−1.5 to 0 eV": 1.2, "−0.3 to 0 eV": 1.05, "0 to 0.3 eV": 0.88, "0 to 1.5 eV": 0.55}, "shares_at_the_fermi_level_percent": {"Ir 5d": 37, "Ru 4d": 32, "Zr 4d": 15, "the rest": 16}, "states_at_the_fermi_level_per_eV_per_atom_of_its_element": {"Zr 4d": 0.61, "Ru 4d": 1.33, "Ir 5d": 0.76}}, "structure": {"cell": {"a": 3.953, "c": 3.942}, "sites": [["Zr", "1a", 0, 0, 0], ["Ru", "1c", 0.5, 0.5, 0], ["Ir", "2e", 0, 0.5, 0.5]], "relaxed_in": "r²SCAN", "starting_structure": "a calculated one from the Alexandria database"}, "ground_state": {"method": "r²SCAN", "program": "our DFT code", "energy_above_hull_meV_per_atom": 50, "magnetic_order": "none"}, "notes_on_the_results": {"notes": ["Within 1.5 eV of the Fermi level the density of states, per eV and atom and averaged over about 0.1 eV, is highest (1.44) at the lower end of that range. Within 1.5 eV of the Fermi level it is lowest (0.37) at +0.85 eV."]}, "run_times": {"this_property": ["Our DFT code, r²SCAN single point with density of states (4 atoms, 9×9×9 k-mesh, 17×17×17 k-mesh for the density of states): 15 s on 4 vCPUs (AMD EPYC)."]}}